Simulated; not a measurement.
{"material": "amorphous Si₃₄Ti₇Te₅₉ oxide", "nominal_atomic_percent": {"O": 66.67, "Si": 11.33, "Te": 19.67, "Ti": 2.33}, "how_its_cells_were_made": "The learned potential PET-MAD-S 1.6 cooled 6 melts of about 100 atoms (starting temperature 3500 to 3900 K) at 77 to 85 K/ps, with its pressure corrected to DFT's, to 45% of their starting temperature, and then to 300 K in a few ps. VASP, in r²SCAN+rVV10 without spin, then relaxed each glass's atoms and volume at 0 K. Springs kept the hot anions from pairing. So fast a quench leaves more disorder than a real glass has, and the composition may really crystallise or unmix.", "cell": "Number 2 of 6. One cell's values scatter about the glass's.", "atoms_in_the_cell": {"O": 66, "Si": 11, "Te": 19, "Ti": 3}, "structure": {"method": "A learned potential's quench, last relaxed in r²SCAN+rVV10 by our DFT code.", "cubic_cell_side_angstrom": 11.476, "positions_angstrom": {"O": [[3.47, 2.94, 1.43], [0.01, 6.67, 0.65], [9.74, 8.5, 11.27], [6.64, 4.78, 5.89], [10.43, 2.4, 3.88], [0.93, 1.52, 11.01], [7.83, 10.15, 10.46], [2.55, 1.97, 8.88], [4.57, 4.78, 3.26], [6.01, 2.56, 0.85], [5.16, 7.01, 5.1], [10.01, 4.26, 1.98], [5.25, 10.0, 9.96], [10.16, 0.94, 1.38], [2.22, 9.29, 6.09], [2.87, 2.31, 4.08], [3.04, 10.26, 1.86], [1.22, 2.73, 6.31], [10.05, 8.91, 6.02], [5.66, 6.64, 7.94], [8.76, 6.49, 5.13], [8.74, 2.49, 7.67], [1.76, 6.43, 10.23], [6.29, 2.06, 7.25], [7.16, 1.75, 9.89], [6.8, 11.06, 8.02], [4.99, 3.19, 9.25], [10.74, 6.79, 9.57], [0.69, 10.23, 0.89], [9.37, 9.21, 8.67], [5.52, 6.13, 1.0], [0.13, 11.16, 5.7], [10.94, 3.9, 10.94], [5.58, 9.6, 1.67], [0.07, 4.74, 4.04], [4.78, 0.67, 2.16], [1.13, 8.01, 8.17], [3.53, 9.06, 8.32], [4.42, 10.23, 4.0], [9.08, 8.93, 3.4], [10.56, 4.27, 6.5], [0.75, 9.15, 3.89], [2.32, 5.27, 1.03], [8.39, 3.4, 0.06], [0.9, 3.09, 2.13], [8.06, 2.17, 2.5], [6.97, 6.01, 3.18], [7.34, 8.9, 6.28], [3.07, 6.87, 6.86], [0.18, 6.83, 5.66], [2.17, 7.94, 0.99], [2.2, 6.7, 3.71], [8.28, 1.61, 5.12], [10.34, 10.98, 10.39], [2.86, 0.36, 6.19], [0.87, 5.33, 8.01], [4.19, 7.59, 10.47], [4.08, 1.18, 11.14], [11.22, 2.36, 8.72], [9.28, 11.43, 7.0], [6.74, 8.81, 3.96], [6.5, 11.28, 5.36], [7.69, 11.1, 2.32], [6.97, 7.61, 10.53], [2.73, 9.78, 10.72], [9.17, 5.82, 0.01]], "Si": [[11.09, 3.59, 2.99], [0.75, 6.63, 8.96], [9.69, 4.32, 0.39], [2.5, 8.3, 7.32], [4.57, 1.84, 1.08], [3.91, 9.07, 9.89], [1.62, 6.55, 0.38], [2.14, 9.54, 0.75], [9.39, 9.7, 10.22], [10.25, 6.97, 11.11], [4.52, 10.56, 2.42]], "Te": [[4.78, 5.85, 6.55], [4.29, 1.42, 9.27], [7.7, 1.7, 0.58], [0.99, 3.07, 9.98], [5.1, 6.52, 2.95], [7.51, 9.27, 2.15], [7.0, 3.14, 8.66], [0.84, 5.03, 6.01], [10.6, 10.15, 7.29], [3.01, 2.21, 5.93], [7.86, 4.96, 4.53], [6.82, 9.42, 8.97], [2.56, 4.06, 2.66], [10.5, 2.38, 6.91], [5.65, 6.35, 10.61], [5.66, 9.58, 5.45], [1.7, 10.61, 4.83], [9.15, 0.96, 3.51], [0.47, 7.28, 3.74]], "Ti": [[7.5, 0.71, 6.64], [11.3, 0.24, 0.28], [8.58, 8.33, 5.06]]}}, "density": {"method": "The volume that VASP's r²SCAN+rVV10 gave after the learned potential's quench.", "known_error": "It was 4% from the measured density (root mean square) in 45 oxide glasses and dense films.", "g_per_cm3": 4.32}, "thermal_conductivity": {"method": "Calculated by the harmonic theory of Allen and Feldman, in r²SCAN+rVV10 without spin, by our plane-wave PAW DFT code. That relaxed the cell's atoms again at its volume, to 0.003 eV/Å, and found its force constants by perturbation theory, at 500 eV and Γ. They were interpolated to 4×4×4 wavevectors, with the long-ranged forces of the Born charges. A mode's diffusivity sums its couplings to the others by the heat flux, and we gave that sum's delta function a Gaussian's standard deviation of 1.1 meV, which is four spacings of the lower half of the modes. The modes have Bose–Einstein statistics, and the structure is frozen at every temperature. Anharmonicity, the long free paths of sound waves, any electrons' heat and a film's interfaces are left out.", "known_error": "It usually reads low, and it failed its check on films. For about 55 bulk oxide glasses at room temperature, it gave a median 0.8 of the measured value, and 0.65 to 1.1 for eight in ten. About a quarter of those were measured as diffusivities, which we multiplied by our own heat capacities. For 19 oxide and nitride films the median was 0.8 too, but that range was 0.5 to 1.6, and it predicted the changes between one laboratory's films no better than assuming none. In–Zn and In–Ga–Zn oxides read 0.45 to 0.75, and no oxide of Hf or Zr could be checked. Other temperatures are nearly unchecked, and the cold values can be much lower still, as Si₃N₄'s was at 100 K.", "at_300_k_w_per_m_k": 0.558, "along_x_y_and_z_at_300_k_w_per_m_k": [0.502, 0.523, 0.649], "by_temperature_w_per_m_k": {"100 K": 0.327, "150 K": 0.42, "200 K": 0.482, "250 K": 0.525, "300 K": 0.558, "400 K": 0.601, "500 K": 0.627, "600 K": 0.644}}, "dielectric_response": {"method": "Perturbation theory in r²SCAN+rVV10 by our DFT code, on a shifted 2×2×2 mesh, with the ions' part from the harmonic modes at Γ. One soft mode can dominate that part in a cell.", "known_error": "These weren't themselves checked against measurements. In 356 oxide cells both constants were a median 2% above those of a method in VASP, whose static constant erred by about 25% against measured oxides. That one was 1.6 to 1.8 times too high for five of nine films with much La or Zr, and only 0.4 to 0.6 of the four highest measured constants, those of Nb₂O₅, SrTa₂O₆, LaLuO₃ and a bismuth borate.", "electronic_dielectric_constant": 3.66, "static_dielectric_constant": 16.2, "mean_born_charges_e": {"O": -2.02, "Si": 3.62, "Te": 4.22, "Ti": 4.51}}, "run_times": ["r²SCAN+rVV10 relaxation, perturbation theory with a field and Allen–Feldman sums in our DFT code (99 atoms): 730 s on 16 vCPUs (AMD EPYC)."]}